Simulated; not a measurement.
{"material": "amorphous Ti₅₇Si₂₉Ta₁₄ oxide", "nominal_atomic_percent": {"O": 67.43, "Si": 9.45, "Ta": 4.56, "Ti": 18.57}, "how_its_cells_were_made": "The learned potential PET-MAD-S 1.6 cooled 6 melts of about 100 atoms (starting temperature 3500 to 4200 K) at 78 to 91 K/ps, with its pressure corrected to DFT's, to 45% of their starting temperature, and then to 300 K in a few ps. VASP, in r²SCAN+rVV10 without spin, then relaxed each glass's atoms and volume at 0 K. Springs kept the hot anions from pairing. So fast a quench leaves more disorder than a real glass has, and the composition may really crystallise or unmix.", "cell": "Number 4 of 6. One cell's values scatter about the glass's.", "atoms_in_the_cell": {"O": 66, "Si": 9, "Ta": 4, "Ti": 19}, "structure": {"method": "A learned potential's quench, last relaxed in r²SCAN+rVV10 by our DFT code.", "cubic_cell_side_angstrom": 10.951, "positions_angstrom": {"O": [[0.69, 4.79, 2.81], [7.39, 1.26, 8.15], [6.19, 6.83, 10.58], [1.21, 4.94, 5.74], [0.87, 3.74, 8.01], [9.65, 1.7, 7.03], [7.24, 2.3, 5.69], [6.19, 4.07, 3.36], [8.51, 10.23, 6.71], [5.22, 2.34, 7.25], [10.69, 1.71, 1.72], [0.44, 7.72, 1.54], [0.55, 5.13, 10.72], [5.16, 4.68, 0.91], [5.39, 6.87, 3.81], [1.65, 6.27, 8.28], [9.42, 10.78, 9.04], [4.31, 8.77, 9.15], [3.49, 4.54, 7.41], [0.23, 9.26, 4.68], [7.74, 2.06, 2.59], [7.3, 8.76, 0.67], [7.08, 10.47, 4.11], [2.65, 1.87, 7.51], [3.05, 6.31, 1.8], [2.32, 7.66, 3.78], [0.85, 10.55, 0.22], [7.11, 5.66, 5.66], [8.17, 0.81, 0.29], [2.61, 9.3, 6.17], [7.91, 3.8, 0.8], [5.45, 1.96, 1.02], [1.21, 10.51, 8.31], [1.66, 2.43, 10.81], [1.35, 10.39, 2.64], [3.73, 5.85, 9.69], [3.91, 9.5, 3.39], [0.68, 0.72, 5.86], [3.3, 0.38, 0.67], [8.83, 4.91, 3.65], [3.09, 2.98, 5.05], [3.95, 7.07, 7.25], [7.09, 9.31, 9.08], [2.89, 0.4, 4.8], [5.05, 1.56, 3.88], [7.87, 7.14, 7.71], [7.34, 3.92, 7.83], [4.59, 8.06, 1.02], [9.25, 0.8, 4.58], [9.42, 9.73, 2.65], [4.43, 1.62, 9.6], [7.33, 6.55, 2.1], [9.93, 2.75, 10.21], [10.87, 6.7, 4.1], [0.24, 8.1, 9.54], [4.04, 10.85, 7.55], [10.9, 7.42, 6.64], [9.65, 5.08, 6.12], [2.62, 1.97, 2.66], [8.88, 8.2, 5.05], [9.84, 5.62, 8.58], [9.68, 9.43, 0.13], [5.81, 8.92, 6.52], [8.9, 6.7, 10.94], [5.7, 10.59, 10.86], [10.68, 2.94, 4.81]], "Si": [[8.78, 0.53, 7.72], [3.22, 5.97, 8.16], [4.69, 0.9, 0.08], [10.5, 7.87, 5.17], [7.5, 7.13, 0.62], [6.81, 2.52, 7.27], [3.4, 1.76, 4.05], [10.31, 1.57, 5.54], [4.15, 1.44, 8.05]], "Ta": [[7.06, 5.63, 3.8], [4.07, 7.73, 2.88], [6.9, 1.37, 4.09], [9.13, 2.25, 0.91]], "Ti": [[0.13, 9.88, 9.62], [1.25, 6.48, 2.63], [2.08, 0.08, 6.82], [4.15, 8.88, 7.24], [10.47, 6.49, 10.06], [7.41, 8.79, 7.33], [4.42, 6.14, 0.33], [10.52, 4.7, 4.32], [1.73, 1.19, 1.25], [2.25, 3.6, 6.55], [0.6, 3.52, 9.84], [2.16, 9.69, 4.16], [5.52, 8.82, 10.41], [8.19, 5.41, 7.15], [8.12, 10.1, 10.55], [6.33, 3.43, 1.57], [10.93, 9.49, 1.64], [8.86, 9.93, 4.32], [0.27, 5.69, 7.21]]}}, "density": {"method": "The volume that VASP's r²SCAN+rVV10 gave after the learned potential's quench.", "known_error": "It was 4% from the measured density (root mean square) in 45 oxide glasses and dense films.", "g_per_cm3": 3.72}, "thermal_conductivity": {"method": "Calculated by the harmonic theory of Allen and Feldman, in r²SCAN+rVV10 without spin, by our plane-wave PAW DFT code. That relaxed the cell's atoms again at its volume, to 0.003 eV/Å, and found its force constants by perturbation theory, at 500 eV and Γ. They were interpolated to 4×4×4 wavevectors, with the long-ranged forces of the Born charges. A mode's diffusivity sums its couplings to the others by the heat flux, and we gave that sum's delta function a Gaussian's standard deviation of 1.3 meV, which is four spacings of the lower half of the modes. The modes have Bose–Einstein statistics, and the structure is frozen at every temperature. Anharmonicity, the long free paths of sound waves, any electrons' heat and a film's interfaces are left out.", "known_error": "It usually reads low, and it failed its check on films. For about 55 bulk oxide glasses at room temperature, it gave a median 0.8 of the measured value, and 0.65 to 1.1 for eight in ten. About a quarter of those were measured as diffusivities, which we multiplied by our own heat capacities. For 19 oxide and nitride films the median was 0.8 too, but that range was 0.5 to 1.6, and it predicted the changes between one laboratory's films no better than assuming none. In–Zn and In–Ga–Zn oxides read 0.45 to 0.75, and no oxide of Hf or Zr could be checked. Other temperatures are nearly unchecked, and the cold values can be much lower still, as Si₃N₄'s was at 100 K.", "cautions": ["Some of these results are doubtful; see the notes after them."], "at_300_k_w_per_m_k": 0.904, "along_x_y_and_z_at_300_k_w_per_m_k": [0.918, 0.989, 0.805], "by_temperature_w_per_m_k": {"100 K": 0.455, "150 K": 0.627, "200 K": 0.749, "250 K": 0.838, "300 K": 0.904, "400 K": 0.993, "500 K": 1.05, "600 K": 1.08}, "notes_on_the_results": {"cautions": ["In this cell, some interpolated modes away from Γ are imaginary, and are left out."]}}, "dielectric_response": {"method": "Perturbation theory in r²SCAN+rVV10 by our DFT code, on a shifted 2×2×2 mesh, with the ions' part from the harmonic modes at Γ. One soft mode can dominate that part in a cell.", "known_error": "These weren't themselves checked against measurements. In 356 oxide cells both constants were a median 2% above those of a method in VASP, whose static constant erred by about 25% against measured oxides. That one was 1.6 to 1.8 times too high for five of nine films with much La or Zr, and only 0.4 to 0.6 of the four highest measured constants, those of Nb₂O₅, SrTa₂O₆, LaLuO₃ and a bismuth borate.", "electronic_dielectric_constant": 3.89, "static_dielectric_constant": 15.4, "mean_born_charges_e": {"O": -2.27, "Si": 3.93, "Ta": 5.46, "Ti": 4.88}}, "run_times": ["r²SCAN+rVV10 relaxation, perturbation theory with a field and Allen–Feldman sums in our DFT code (98 atoms): 541 s on 16 vCPUs (AMD EPYC)."]}